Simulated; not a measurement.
{"formula": "AgCrF4", "space_group": "Cmmm", "property": "magnetic ordering temperature, exchange couplings and magnons", "method": {"name": "r²SCAN+U (U = 1 eV on Cr) fit to collinear orders' energies, with a classical Monte Carlo", "program": "The DFT code and UppASD 6.0.2", "known_error": "On oxides and fluorides with a U it was mostly too low, and came within a quarter of the measured ordering temperature for 7 of 9 in our first test but only 1 of 11 in a second, where it gave 0.1 to 2 times the measured one, and it was far too high for a ferromagnetic iodide."}, "notes": ["These values belong to the calculated collinear order, which may well not be the real one, and another order would have others.", "The couplings are from the energies of collinear orders, with the relaxed crystal held. 16 runs were made, in cells of up to 24 atoms. The k-meshes have 27 to 72 points.", "The model leaves out anisotropy, which can hold a collinear order against a small gain.", "The Curie–Weiss temperature is much rougher than an ordering temperature, and can have the wrong sign where couplings compete.", "A coupling's neighbours are the number of such pairs that an atom of its first site has, on average.", "With the same couplings, quantum spins S would have mean-field and Curie–Weiss temperatures (S + 1)/S times as large as these classical ones.", "With a U the couplings and magnons may still be too strong. Classical spins order too low, which can hide that in the temperature.", "The remaining notes are on the crystal's structure and ground state.", "In our tests on five chlorides and bromides, the gap in r²SCAN with a U was up to 1.5 eV too narrow. We have tested no fluoride, whose gap may be several eV too narrow.", "r²SCAN+U can choose the wrong magnetic order, or give one to a crystal that really has none."], "caution": "Some of these results are doubtful; see the notes after them.", "structure": {"cell": {"a": 7.428, "b": 7.587, "c": 3.022}, "sites": [["Ag", "2a", 0, 0, 0], ["Cr", "2c", 0.5, 0, 0.5], ["F", "4h", 0.2478, 0, 0.5], ["F", "4i", 0, 0.3363, 0]], "relaxed_in": "r²SCAN+U (U = 1 eV on Cr)", "starting_structure": "a calculated one from the Alexandria database"}, "values": {"curie_temperature_K": null, "mean_field_temperature_K": null, "curie_weiss_temperature_K": 29, "model_keeps_the_order": false, "magnon_bandwidth_meV": null, "mean_spins_with_what_they_induce_μB": {"Cr": 3.0}, "chief_couplings": [{"pair": "Cr–Cr", "distance_Å": 3.02, "neighbours": 2, "J_meV": 3.81}, {"pair": "Cr–Cr", "distance_Å": 5.31, "neighbours": 4, "J_meV": 0.05}, {"pair": "Cr–Cr", "distance_Å": 6.04, "neighbours": 2, "J_meV": -0.08}, {"pair": "Cr–Cr", "distance_Å": 7.43, "neighbours": 2, "J_meV": -0.08}]}, "ground_state": {"method": "r²SCAN+U", "program": "dft", "energy_above_hull_meV_per_atom": 62, "magnetic_order": "ferromagnetic", "kind_of_order_is_decided_in_this_method": false}, "notes_on_the_results": {"notes": ["They are fitted to E = −Σ J e·e over pairs of unit vectors, so a positive J favours parallel spins. There are 5 couplings, out to 7.4 Å, which take in those of longer bonds. Of the couplings, 1 is too small to tell from none, and taken as none. The fit misses the energies by 0.03 meV per spin, where those energies span 7.9 meV per spin.", "All of one atom's couplings add up to: Cr +7.49 meV.", "Cooled in UppASD, the model ends in a spiral or canted state, 0.08 meV per spin below this order. That gain is 2.1% of the cooled state's energy. In that state the Cr–Cr pairs at 5.31 Å that are parallel in this order have a mean cosine of +0.31, and the Cr–Cr pairs at 7.43 Å that are parallel in this order have a mean cosine of −0.81.", "In a classical Monte Carlo (UppASD) the cooled state orders at 5.2 K, against 30 K in mean field. Since that state isn't the collinear order that was calculated, neither of its temperatures is given as a value. In one direction its order has next to no stiffness, since its layers or chains are hardly coupled or since couplings cancel, and a lone layer or chain of such spins never quite orders. So the Monte Carlo's figure is only an estimate: the temperature at which the order spreads across the finite sample that was simulated, or across one of its layers. Whether and where the real crystal orders would depend on its anisotropy and on quantum fluctuations, which are left out.", "The remaining notes are on the crystal's structure and ground state.", "Another structure of this formula, one from OQMD in space group Pmna, lies 32 meV per atom below the crystal.", "The magnetic order is undecided, since the lowest states are too close to rank with confidence.", "The gap depends on the order: in r²SCAN+U and on the same k-points, another state, with opposed spins and no net moment, has a gap that is 0.30 eV wider."]}, "run_times": {"this_property": ["r²SCAN+U single point, 16 runs (spin-polarised): from 7 s (12 atoms, 4×4×4 k-mesh) to 36 s (24 atoms, 36 k-points) on 4 vCPUs, summing to 5.2 min.", "UppASD, classical Heisenberg Monte Carlo temperature scan with the model's ground state (1 spin and 5 couplings per cell, supercells of some thousands of spins): 24 s on 16 vCPUs (Intel Xeon).", "Together these used 27 vCPU-minutes."]}}